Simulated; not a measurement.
{"formula": "Sn3GeSe4", "space_group": "Pm", "property": "point defect", "of": {"defect": "I on Se's site", "site": ["Se", "1a", 0.3972, 0, 0.2528]}, "method": {"name": "DD-RSH-CAM supercell at one k-point, with the atoms held where r²SCAN+rVV10 left them after a search in PBEsol, and corrected for its size", "program": "VASP 6.6.1, with our DFT code for the band gap and the permittivities, and pydefect 0.10.1 for the correction", "known_error": "Seventeen donors' levels were 0.19 eV from measured ones on average, but the six deeper than 0.1 eV were 0.4 off and the worst 1.7."}, "notes": ["Charges from +3 to −1 were calculated, in a supercell of 48 atoms whose images lie 10.0 Å apart. There, at one mean-value k-point, away from Γ, VASP relaxed 18 defect structures with PBEsol, and then, with r²SCAN+rVV10, the best at each charge that the defect held. A relaxation stops, often at its first step in the second functional, once it is predicted to gain under 4 meV more in the first or 8 meV in the second, and that gain is counted. One that runs out of steps may have up to 50 meV left. The size correction (after Kumagai and Oba) uses a static permittivity of 24 to 34 by axis. Of three sites it is on the one that is lowest at a charge of +1, by 0.01 and 0.02 eV in PBEsol. Its other charges were started only there, and on another site its levels may differ. Of the four sites that Se has, only three were calculated.", "Only the nearest neighbours are listed, so longer bonds may be left out.", "A shallow level's depth isn't the hybrid's own, since the model takes its mass and permittivity from the study in r²SCAN."], "caution": "Some of these results are doubtful; see the notes after them.", "values": {"host_band_gap_eV": 0.87, "stable_charges": [1, 0], "transition_levels": [{"charges": "+1/0", "above_valence_band_eV": 0.87, "below_conduction_band_eV": 0.0, "kind": "shallow donor"}]}, "structure": {"cell": {"a": 4.579, "b": 4.039, "c": 11.367, "beta": 90.19}, "sites": [["Sn", "1a", 0, 0, 0], ["Sn", "1a", 0.2706, 0, 0.4906], ["Sn", "1b", 0.4959, 0.5, 0.7297], ["Ge", "1b", 0.7556, 0.5, 0.2351], ["Se", "1a", 0.3972, 0, 0.2528], ["Se", "1a", 0.8991, 0, 0.7574], ["Se", "1b", 0.4025, 0.5, 0.9668], ["Se", "1b", 0.8691, 0.5, 0.4547]], "relaxed_in": "r²SCAN+rVV10", "starting_structure": "a calculated one from the Open Quantum Materials Database"}, "ground_state": {"method": "r²SCAN+rVV10", "program": "our DFT code", "energy_above_hull_meV_per_atom": 14, "magnetic_order": "none"}, "notes_on_the_results": {"notes": ["VASP then ran DD-RSH-CAM on three of the defect's structures and on the perfect cell, with the atoms held. Those are the states that were stable in r²SCAN or might become so, and the hybrid hasn't tested any other charge. The valence-band top is the perfect cell's highest level, moved by r²SCAN's step from its k-point to the true top, and the gap of 0.9 eV is DD-RSH-CAM's by our DFT code. These values leave out spin–orbit coupling, which narrows the ground state's gap by 0.03 eV. DD-RSH-CAM's share of exact exchange falls from 100% at short range to 7% at long range, which is the inverse of the crystal's electronic permittivity, and is half way between at 0.4 Å.", "As the Fermi level rises through the gap, the defect's charge goes from +1 to 0. (+1/0) is shallow: no deeper state of its electron was found, and a hydrogen-like model with a calculated band mass of 0.27 free-electron masses binds it by under 0.01 eV. No negative state was found to be stable in the gap.", "Counting from the valence-band top, the study from r²SCAN+rVV10's energies, in HSE06's gap of 0.9 eV, has (+1/0) shallow, under 0.01 eV from the conduction-band bottom by a hydrogen-like model.", "At a charge of +1, it has 4 Ge at 2.95 to 3.59 Å and 2 Sn at 3.16 to 3.43 Å, where Se had 4 Ge at 2.61 to 3.57 Å and 2 Sn at 2.77 to 3.40 Å.", "At a charge of −1 the extra electrons spread widely from each of the search's usual starting structures that settled in PBEsol, whose conduction band lies too low. So four distorted starting structures were relaxed again at a k-point where that band lies 0.10 eV higher. The lowest structure that kept those electrons localised wasn't the best at that charge back at the usual k-point. A DX centre isn't ruled out.", "The remaining notes are on the crystal's structure and ground state.", "At its size, the gap in r²SCAN+rVV10 is typically 20 to 40% too narrow, by our tests, and can be under half the real one."]}, "run_times": {"this_property": ["Our DFT code, r²SCAN DFPT permittivity and Born charges with their ground state (8 atoms, 100 k-points, 840-point k-mesh for the density and further k-points of its own for the field's response): 3.2 min on 16 vCPUs (AMD EPYC).", "Our DFT code, RPA@r²SCAN dielectric matrix at one q-point with its ground state (8 atoms, 4 k-points, 877 empty bands, 150 eV screening cutoff): 30 s on 16 vCPUs (AMD EPYC).", "Our DFT code, DD-RSH-CAM single point (8 atoms, 72 k-points): 2.7 min on 16 vCPUs (AMD EPYC).", "Our DFT code, DD-RSH-CAM's screened stand-in single point with band energies (8 atoms, 72 k-points, bands at 6 k-points): 2.7 min on 16 vCPUs (AMD EPYC).", "Our DFT code, r²SCAN single point, 2 runs (8 atoms): 15 s (50 k-points) and 37 s (192 k-points) on 4 vCPUs (AMD EPYC).", "Our DFT code, r²SCAN single point with band energies (8 atoms, 100 k-points, bands at 178 k-points): 15 s on 16 vCPUs (AMD EPYC).", "Our DFT code, r²SCAN single point with band energies, 2 runs (8 atoms, 100 k-points): 30 s (bands at 56 k-points) and 32 s (bands at 68 k-points) on 4 vCPUs (AMD EPYC).", "Our DFT code, HSE06 single point with band energies (8 atoms, 72 k-points, bands at 6 k-points): 3.5 min on 16 vCPUs (AMD EPYC).", "Our DFT code, r²SCAN single point with band energies (8 atoms, 96 k-points, bands at 4 k-points): 16 s on 4 vCPUs (AMD EPYC).", "Our DFT code, r²SCAN DFPT Γ-point phonons, permittivity and Born charges with their ground state (8 atoms, 100 k-points, 840-point k-mesh for the density and further k-points of its own for the field's response): 3.2 min on 16 vCPUs (AMD EPYC).", "pydefect, finite-size charge corrections, 19 runs: 2 to 3 s each on 4 vCPUs (AMD EPYC), summing to 44 s.", "Its runs, timed or not, include those on the perfect crystal, and the semilocal search for the defect's structures."]}}